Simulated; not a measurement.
{"step": "Ge• + H₂O → Ge–OH + H", "site": "a dangling bond on Ge, backed by two Si and one Ge", "place": "1.4 Å into the Si₀.₂₅Ge₀.₇₅ from interface 1, relaxed Si₀.₂₅Ge₀.₇₅(001) under SiO₂", "stack": "SiO₂ on relaxed Si₀.₂₅Ge₀.₇₅(001)", "series": ["a molecule that passivates one dangling bond and frees an H atom (at H107, a dangling bond on Ge, backed by two Si and one Ge) in a stack of SiO₂ on relaxed Si₀.₂₅Ge₀.₇₅(001), by the molecule", "the step X• + H₂O → X–OH + H (X is the site's own atom), at the dangling bonds in a stack of SiO₂ on relaxed Si₀.₂₅Ge₀.₇₅(001)", "X• + H₂O → X–OH + H (X is the site's own atom), at the dangling bond that H107 leaves in a stack of SiO₂ on relaxed Si₀.₇₅Ge₀.₂₅(001), and in stacks of the same bonding, by the channel's share of Ge"], "model": "The clean cell has 212 atoms and is 11.2 × 11.2 Å in the plane. It repeats 18 Å of Si₀.₂₅Ge₀.₇₅ and 12 Å of amorphous SiO₂, with no vacuum. In the plane the Si₀.₂₅Ge₀.₇₅ has r²SCAN's lattice constant (a = 5.611 Å). The alloy is ordered, but its atoms that bond to the film's anions are all Si, and those that bear H are Ge. Its band edges are those of a 16-atom cell of another order, which in r²SCAN lay within 0.06 eV (about 10% of the gap) of the mean of six random 64-atom ones. The film is one small, fully bonded network of about 2.2 g/cm³, which stands in for the glass. The channel's atoms with one, two and three bonds to O number 5, 2 and 1 at interface 1, and 4, 3 and 2 at interface 2. The cell has the bonds of a model of SiO₂ on relaxed Si₀.₅Ge₀.₅(001). That is one of 48 networks that were annealed by switching bonds under a model of springs, with four H atoms on chosen sorts of site. The learned potential PET-MAD relaxed the lowest, and r²SCAN chose among eight for a low energy, a clean gap, a small field in the channel and a usual density. The cell was aged until 47 anneals and pushes with PET-MAD proposed nothing that r²SCAN put 0.01 eV lower. r²SCAN then relaxed its atoms and its period. A real interface has many local structures, and this is only one. The alloy's order has two planes of pure Ge and two of half Ge in turn, which a trend with depth will follow.", "method": "Plane-wave PAW DFT in our DFT code, with waves that fade out about a cutoff of 510 eV and end at 561, the one k-point (¼, ¼, ¼) and 0.01 eV of Gaussian smearing. A model of springs sketched routes for this step, with its possible partners and the sides from which they meet. A learned potential followed those, and proposed 4 routes. The meta-GGA r²SCAN took a single point at each one's top, and relaxed the ends of each, with all atoms free in a fixed lattice. It ran a climbing-image nudged elastic band of five inner images on 1 of them. The screened hybrid HSE06 then relaxed that route's ends and band again. The values in the double range-separated hybrid HISS and the long-range corrected hybrid LC-ωPBE are single points on HSE06's structures. The values in r²SCAN+rVV10 and the GGA RPBE are single points on r²SCAN's structures. The periodic images of each stage's fitted dipole are removed by this study's own model of layered dielectrics. Every functional's start, top and end were solved with a search for lower electronic states. This is one step at one site of one model, and another mechanism can be lower. The energies have no vibrations, tunnelling or temperature.", "known_errors": "Against 10 measured activation energies of H₂'s reaction with dangling bonds and of the H's loss, with zero-point terms, HSE06 was 0.35 eV off on average (16% of their size). That missed our marks, but beat predicting no change between like cases. The others' mean misses were: HISS 0.36 eV (17%), r²SCAN 0.39 eV (18%). At the Si and Ge of a channel, its barriers counted from H₂ in the gas were on average 0.33 eV too low (21%), and its energies to free an H atom 0.48 eV too high (18%). Some of the measured barriers count from H₂ dissolved in the oxide, which could move that first error by 0.1 eV (6%) either way. Those are all in Si, SiGe, SiC or SiO₂, and no other material's, passivant's or step's energy was checked. In 162 cases drawn at random, a wider search from another seed found a top over 0.1 eV lower in r²SCAN for 11, by up to 1.05 eV (65% of its barrier). In 124 cases, VASP's r²SCAN barrier on the same structures differed by 0.01 eV on average (0.9%). A site alone was relaxed once from the clean stack's structure, with no search for lower forms. ", "notes": ["In HSE06 and r²SCAN the H that is given off ends bonded to Si92, and not as a free atom."], "conventions": "The reaction energy is the end's less the start's. Each is this route's own local minimum, with the reactants or the products side by side, and their lowest form can lie well under it. Atoms keep their numbers in the clean stack, but for added ones and the site's own H, which follow those, and z runs across the layers. Each near atom is given in one periodic image, so a bond may cross the cell's edge. An IAO charge is an atom's charge in our DFT code's intrinsic atomic orbitals.", "bonds_in_HSE06": {"broken": ["Ge83–Si92", "O213–H215"], "formed": ["Si92–H215", "Ge100–O213"]}, "barrier_eV": {"HSE06": 1.52, "HISS": 1.69, "LC-ωPBE": 1.66, "r²SCAN": 1.46, "r²SCAN+rVV10": 1.46, "RPBE": 1.35}, "reverse_barrier_eV": {"HSE06": 0.95, "HISS": 1.11, "LC-ωPBE": 1.14, "r²SCAN": 0.96, "r²SCAN+rVV10": 0.95, "RPBE": 0.8}, "reaction_energy_eV": {"HSE06": 0.57, "HISS": 0.58, "LC-ωPBE": 0.52, "r²SCAN": 0.5, "r²SCAN+rVV10": 0.5, "RPBE": 0.55}, "eV over the neutral dangling bond alone and H₂O in the gas": {"start": {"HSE06": 0.15, "HISS": 0.07, "LC-ωPBE": 0.11, "r²SCAN": -0.07, "r²SCAN+rVV10": -0.27, "RPBE": 0.65}, "top": {"HSE06": 1.68, "HISS": 1.76, "LC-ωPBE": 1.77, "r²SCAN": 1.39, "r²SCAN+rVV10": 1.18, "RPBE": 2.0}, "end": {"HSE06": 0.73, "HISS": 0.65, "LC-ωPBE": 0.63, "r²SCAN": 0.43, "r²SCAN+rVV10": 0.23, "RPBE": 1.2}}, "agreement_of_the_functionals": {"spread_of_the_barrier": "0.34 eV, or 22% of HSE06's barrier", "all_give_the_reaction_energy_one_sign": true}, "paths": {"HSE06": {"distance_along_it_angstrom": [0.0, 0.87, 1.96, 2.98, 3.94, 4.78, 5.55], "uncorrected_energy_eV": [0.0, 0.03, 0.24, 0.39, 1.52, 0.75, 0.57], "lengths_angstrom": {"Ge83–Si92": [2.4, 2.39, 2.38, 2.39, 2.47, 2.63, 3.04], "Si92–H215": [3.76, 3.5, 3.21, 2.82, 1.81, 1.53, 1.51], "Ge100–O213": [3.29, 2.83, 2.41, 2.08, 1.88, 1.79, 1.8], "O213–H215": [0.97, 0.97, 0.96, 0.96, 1.4, 2.46, 3.01]}}, "r²SCAN": {"distance_along_it_angstrom": [0.0, 1.19, 1.62, 2.95, 4.04, 4.9, 5.6], "uncorrected_energy_eV": [0.0, 0.13, 0.13, 0.39, 1.45, 0.65, 0.49], "lengths_angstrom": {"Ge83–Si92": [2.4, 2.39, 2.39, 2.4, 2.48, 2.64, 3.01], "Si92–H215": [3.79, 3.46, 3.31, 2.92, 1.83, 1.53, 1.52], "Ge100–O213": [3.29, 2.6, 2.7, 2.09, 1.89, 1.79, 1.81], "O213–H215": [0.97, 0.97, 0.97, 0.97, 1.4, 2.5, 2.99]}}}, "hydrogen's_vibrations_in_r²SCAN": {"moving_atoms_with_all_others_held": ["H215"], "harmonic_modes_per_cm": {"start": [524, 1195, 3548], "top": ["1230i", 716, 980], "end": [595, 698, 1968]}, "zero_point_energy_to_add_eV": {"barrier": {"H": -0.221, "D": -0.157}, "reverse_barrier": {"H": -0.097, "D": -0.069}, "reaction_energy": {"H": -0.124, "D": -0.088}}}, "rates": {"about": "Estimates as (kT/h) exp(−barrier/kT), with any zero-point term above, and with no entropy or tunnelling. They are for atoms that already lie as at that end, so the supply of a reactant isn't in them. A barrier under 0.15 eV has none, nor has a path with no top between its ends, or an end that is held or that lies over a dip. The isotope ratio is from the harmonic partition functions of the modes above. An error of 0.1 eV is a factor of 18 at 125 °C, and of 6 at 400 °C.", "forward at 125 °C": {"log10_per_second": {"HSE06": -3.5, "HISS": -5.7, "LC-ωPBE": -5.3, "r²SCAN": -2.8, "r²SCAN+rVV10": -2.8, "RPBE": -1.4}, "spread_in_decades": 4.3, "rate_over_that_with_D_for_every_moving_H": 6.8}, "forward at 400 °C": {"log10_per_second": {"HSE06": 3.4, "HISS": 2.1, "LC-ωPBE": 2.4, "r²SCAN": 3.9, "r²SCAN+rVV10": 3.9, "RPBE": 4.7}, "spread_in_decades": 2.6, "rate_over_that_with_D_for_every_moving_H": 3.1}, "reverse at 125 °C": {"log10_per_second": {"HSE06": 2.1, "HISS": 0.1, "LC-ωPBE": -0.3, "r²SCAN": 2.0, "r²SCAN+rVV10": 2.1, "RPBE": 4.0}, "spread_in_decades": 4.3, "rate_over_that_with_D_for_every_moving_H": 2.5}, "reverse at 400 °C": {"log10_per_second": {"HSE06": 6.8, "HISS": 5.6, "LC-ωPBE": 5.3, "r²SCAN": 6.7, "r²SCAN+rVV10": 6.8, "RPBE": 7.9}, "spread_in_decades": 2.6, "rate_over_that_with_D_for_every_moving_H": 1.8}}, "electrons_in_HSE06": {"gap of Si₀.₂₅Ge₀.₇₅, eV": 0.83, "start": {"iao_charges": {"O213": -0.76, "H214": 0.36, "H215": 0.39, "Ge100": -0.09}, "hirshfeld_spins": {"Ge100": 0.49}, "localised orbitals over the valence edge of Si₀.₂₅Ge₀.₇₅": [{"eV": -0.43, "spin": "up", "filling": 1.0, "largest_shares": {"Ge100": 0.3, "H214": 0.08, "Si92": 0.05, "Ge93": 0.05}}, {"eV": 0.85, "spin": "down", "filling": 0.0, "largest_shares": {"Ge100": 0.3, "H214": 0.07, "Si92": 0.06}}]}, "top": {"iao_charges": {"O213": -0.72, "H214": 0.38, "H215": 0.15, "Ge100": 0.33}, "hirshfeld_spins": {"H215": 0.16, "Ge100": 0.12, "Si92": 0.1, "Ge83": 0.09}, "localised orbitals over the valence edge of Si₀.₂₅Ge₀.₇₅": [{"eV": 0.42, "spin": "up", "filling": 1.0, "largest_shares": {"H215": 0.17, "Ge83": 0.11, "Ge100": 0.1, "Si99": 0.08}}]}, "end": {"iao_charges": {"O213": -0.79, "H214": 0.38, "H215": -0.09, "Ge100": 0.4}, "hirshfeld_spins": {"Ge83": 0.39, "Si92": 0.07}}}, "ends_in_HSE06": {"start": [{"atom": "O213", "bonds_angstrom": {"H214": 0.964, "H215": 0.966}, "bond_angles_degrees": [105.2]}, {"atom": "H214", "bonds_angstrom": {"O213": 0.964}}, {"atom": "H215", "bonds_angstrom": {"O213": 0.966}}, {"atom": "Ge100", "bonds_angstrom": {"Si92": 2.376, "Si97": 2.434, "Ge93": 2.439}, "bond_angles_degrees": [103.6, 110.4, 122.5]}], "end": [{"atom": "O213", "bonds_angstrom": {"H214": 0.964, "Ge100": 1.799}, "bond_angles_degrees": [115.1]}, {"atom": "H214", "bonds_angstrom": {"O213": 0.964}}, {"atom": "H215", "bonds_angstrom": {"Si92": 1.515}}, {"atom": "Ge100", "bonds_angstrom": {"O213": 1.799, "Si92": 2.379, "Si97": 2.433, "Ge93": 2.492}, "bond_angles_degrees": [91.2, 96.9, 109.5, 117.6, 117.8, 120.9]}]}, "near_atoms_in_HSE06_angstrom": {"start": {"H215": [-1.29, 0.28, 1.94], "O213": [-0.64, 0.95, 2.19], "Si92": [-0.71, 0.04, -1.77], "H214": [-0.05, 1.02, 1.44], "Ge100": [0.41, 1.89, -0.78], "Si99": [-2.57, -0.74, -0.47], "O182": [-2.4, -0.91, 1.19], "O201": [3.14, 0.0, 0.77], "Ge84": [0.78, -1.36, -3.06], "O189": [-0.06, -3.48, 0.81], "O156": [1.89, 1.17, 2.8], "Ge95": [2.2, -2.63, -1.55], "O185": [0.64, -1.03, 3.62], "Si97": [-1.33, 3.58, -0.6], "Ge83": [-1.97, 1.42, -3.28], "O195": [-1.53, 3.56, 1.04], "Si123": [3.32, 0.62, 2.26], "Ge93": [2.44, 2.85, -1.73], "Si113": [-3.06, -1.92, 2.28], "Si124": [1.04, 0.49, 4.02], "Si98": [0.9, -4.26, -0.31], "O183": [0.99, 4.22, 1.23], "Si117": [-0.43, 4.23, 2.02], "O203": [-0.14, 1.32, 4.73], "O190": [-2.7, -1.43, 3.77], "O165": [-0.16, 3.62, 3.47], "Ge82": [0.97, 4.3, -3.13], "Si132": [-0.79, 2.81, 4.71]}, "top, those over 0.1 Å from the start": {"H215": [0.0, 0.0, 0.0], "O213": [0.19, 1.14, 0.78], "Si92": [-0.68, -0.04, -1.68], "H214": [0.91, 1.2, 1.43], "Ge100": [0.33, 2.0, -0.88], "Si97": [-1.4, 3.67, -0.63], "Si124": [1.12, 0.46, 4.09], "O203": [-0.17, 1.29, 4.54]}, "end, those over 0.1 Å from the start": {"H215": [0.33, -0.95, -0.21], "O213": [0.06, 1.74, 1.11], "Si92": [-0.43, -0.22, -1.3], "H214": [0.86, 1.48, 1.57], "Ge100": [0.25, 1.97, -0.67], "Si97": [-1.45, 3.72, -0.68], "O195": [-1.67, 3.75, 0.96], "Ge93": [2.37, 2.86, -1.63], "Si124": [1.14, 0.45, 4.1], "O183": [0.92, 4.32, 1.12], "O203": [-0.14, 1.29, 4.56], "O165": [-0.18, 3.57, 3.37]}}, "run_times": ["r²SCAN relaxation in our DFT code (212 atoms): 55 s on 16 vCPUs (AMD EPYC).", "r²SCAN single point with a search for lower states in our DFT code, 5 runs (211 to 214 atoms): 140 to 901 s each on 16 vCPUs (AMD EPYC, AMD EPYC 9755, Intel Xeon).", "sketches of the reaction's routes from a model of springs: 4 s on 2 vCPUs (AMD EPYC).", "searches for saddles and their ends with a learned potential, and not DFT (214 atoms): 59 s on one shared H100.", "r²SCAN single point in our DFT code, 4 runs (214 atoms): 88 to 787 s each on 16 vCPUs (AMD EPYC, Intel Xeon, Intel Xeon 6975P-C).", "r²SCAN relaxation of a reaction's end in our DFT code, 9 runs (211 to 214 atoms): 159 to 1,373 s each on 16 vCPUs (AMD EPYC, AMD EPYC 9755, AMD EPYC 9R45, Intel Xeon 6975P-C).", "r²SCAN elastic band in our DFT code (214 atoms): 2,317 s on 32 vCPUs (Intel Xeon).", "HSE06 relaxation in our DFT code (212 atoms): 328 s on 16 vCPUs (AMD EPYC).", "HSE06 single point with a search for lower states in our DFT code, 2 runs (211 to 212 atoms): 38 to 40 s each on one H200.", "HSE06 relaxation of a reaction's end in our DFT code, 2 runs (214 atoms): 313 to 1,007 s each on 32 vCPUs (AMD EPYC, AMD EPYC 9755).", "HSE06 elastic band in our DFT code (214 atoms): 10,016 s on 32 vCPUs (AMD EPYC).", "HSE06 single point with a search for lower states in our DFT code, 3 runs (214 atoms): 745 to 1,174 s each on 32 vCPUs (AMD EPYC, Intel Xeon).", "HSE06 relaxation of a reaction's end in our DFT code (211 atoms): 20 s on one H200.", "HISS single point with a search for lower states in our DFT code, 3 runs (214 atoms): 1,006 to 1,772 s each on 32 vCPUs (AMD EPYC, Intel Xeon).", "HISS single point with a search for lower states in our DFT code (212 atoms): 64 s on one H100.", "HISS single point with a search for lower states in our DFT code (211 atoms): 68 s on one H200.", "RPBE single point with a search for lower states in our DFT code, 5 runs (211 to 214 atoms): 89 to 455 s each on 16 vCPUs (AMD EPYC, Intel Xeon).", "r²SCAN+rVV10 single point with a search for lower states in our DFT code, 5 runs (211 to 214 atoms): 110 to 631 s each on 16 vCPUs (AMD EPYC, Intel Xeon).", "LC-ωPBE single point with a search for lower states in our DFT code, 3 runs (214 atoms): 1,976 to 3,454 s each on 32 vCPUs (AMD EPYC, Intel Xeon).", "LC-ωPBE single point with a search for lower states in our DFT code, 2 runs (211 to 212 atoms): 75 s each on one H200.", "r²SCAN displacements of hydrogen in our DFT code, 3 runs (214 atoms): 545 to 777 s each on 16 vCPUs (Intel Xeon)."]}